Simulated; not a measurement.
{"formula": "Nb2PdSe2S4", "space_group": "C2/m", "property": "one free layer's structure and bands, and the energy to peel it off the crystal", "method": {"name": "r²SCAN+rVV10", "program": "dft", "known_error": "In our tests its exfoliation energies lay within the wide scatter of measurements for three crystals and 35% under the one measurement for a fourth, and of gapless layers only graphene has been compared, whose work function it put 0.3 eV too low."}, "notes": ["The layer's values leave out spin–orbit coupling.", "The shortest contact between the crystal's layers is Se–Se.", "The layer was relaxed with about 14 Å of vacuum between its images, keeping its symmetry, and wasn't tested for distortions or unstable vibrations. Its cell is converged to about 0.3% by its stress, with any steps made between relaxations in fixed cells.", "The space group and the ground state are the bulk crystal's, as are the sizes of the errors in the later notes, though their warnings about the method hold for the layer too."], "caution": "Some of these results are doubtful; see the notes after them.", "structure": {"free_layer": {"layer_group_in_its_standard_setting": "c2/m11", "cell": {"a": 3.322, "b": 9.305, "gamma": 100.28}, "columns": ["element", "x", "y", "height_Å"], "atoms": [["Pd", 0.0, 0.0, 0.0], ["Nb", 0.3488, 0.6976, -0.479], ["Nb", 0.6512, 0.3024, 0.479], ["Se", 0.9219, 0.8438, -1.992], ["Se", 0.0781, 0.1562, 1.992], ["S", 0.7574, 0.5147, -1.277], ["S", 0.1086, 0.2171, -1.216], ["S", 0.8914, 0.7829, 1.216], ["S", 0.2426, 0.4853, 1.277]], "relaxed_in": "r²SCAN+rVV10"}, "bulk_crystal": {"cell": {"a": 12.242, "b": 3.327, "c": 10.408, "beta": 118.77}, "sites": [["Pd", "2a", 0, 0, 0], ["Nb", "4i", 0.3124, 0, 0.7025], ["Se", "4i", 0.2287, 0, 0.1321], ["S", "4i", 0.0166, 0, 0.2333], ["S", "4i", 0.3399, 0, 0.4681]], "relaxed_in": "r²SCAN+rVV10", "starting_structure": "a calculated one from the Open Quantum Materials Database"}}, "values": {"exfoliation_energy_meV_per_Å2": 22.1, "exfoliation_energy_meV_per_atom": 75, "layer_band_gap_eV": 0.0, "layer_states_at_fermi_level_per_eV_per_atom": 0.17, "layer_band_overlap_eV": 0.26, "layer_work_function_eV": 5.56, "layer_magnetic_order": "none", "layer_thickness_between_outermost_nuclei_Å": 3.98, "layer_strain_when_freed_percent": {"least": -0.4, "greatest": -0.2}, "layer_spacing_in_the_crystal_Å": 6.08, "shortest_contact_between_layers_Å": 3.46}, "ground_state": {"method": "r²SCAN+rVV10", "program": "dft", "energy_above_hull_meV_per_atom": 15, "magnetic_order": "none"}, "notes_on_the_results": {"notes": ["The layer's bands overlap only slightly, and the method makes gaps too narrow, so the real layer may have one."]}, "run_times": {"this_property": ["r²SCAN+rVV10 single point, 14 runs (9 atoms): from 10 s (102 k-points, cell with vacuum) to 49 s (1,122 k-points) on 16 vCPUs (AMD EPYC), summing to 6.9 min.", "r²SCAN+rVV10 relaxation in a fixed cell, 4 runs (9 atoms, 102 k-points, cell with vacuum): from 16 s (4 steps) to 19 s (5 steps) on 16 vCPUs (AMD EPYC), summing to 69 s.", "r²SCAN+rVV10 single point with band energies, 2 runs (9 atoms, 102 k-points, cell with vacuum): 15 s (bands at 38 k-points) and 16 s (bands at 114 k-points) on 16 vCPUs (AMD EPYC).", "Together these used 2.3 vCPU-hours."]}}